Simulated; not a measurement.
{"formula": "K3Nb(O2)4", "space_group": "I-42m", "property": "Seebeck coefficient against doping and temperature", "of": {"carriers": "electrons"}, "method": {"name": "Boltzmann equation at a constant relaxation time, on HSE06's bands with spin–orbit coupling, as our own script fitted them to its levels and r²SCAN's", "program": "The DFT code and BoltzTraP2 26.3.1", "known_error": "In our only tests with gaps over 1 eV in r²SCAN, on three oxides and TiCoSb, whose gaps reach 2.2 eV, it fell short of all 14 measured coefficients, typically by a third."}, "notes": ["BoltzTraP2 interpolated the bands from 37 k-points that symmetry leaves distinct, and misses further points near the edges by about 1 meV.", "Each mass is that of one parabolic band with as many electrons and the same conductivity or Seebeck coefficient.", "The values without an axis are for grains of all orientations side by side.", "While one sign of carrier conducts, the coefficient depends on how the relaxation time changes with energy, and not on its length. The second set of values has scattering in proportion to the density of states, which in doped crystals missed measurements by more, nearly always falling short, and sometimes had the wrong sign.", "The highest power factor is sought among the dopings of 10¹⁷ to 10²¹ per cm³ that give the coefficient the carriers' own sign, and leave the Fermi level within 0.5 eV of the gap.", "Doping only moves the Fermi level in the static crystal's bands, which is crude at 10²¹ per cm³. Phonon drag and polarons are left out, and whether the crystal can be so doped or so heated isn't calculated.", "The remaining notes are on the crystal's structure and ground state.", "In a wide-gap oxide of Ti, V, Nb, Ta, Mo or W, the gap in r²SCAN is typically 0 to 15% below the measured edge of absorption, by our tests."], "structure": {"cell": {"a": 6.814, "c": 7.749}, "sites": [["K", "2a", 0, 0, 0], ["K", "4d", 0, 0.5, 0.25], ["Nb", "2b", 0, 0, 0.5], ["O", "8i", 0.1402, 0.1402, 0.309], ["O", "8i", 0.2127, 0.2127, 0.478]], "relaxed_in": "r²SCAN", "starting_structure": "a calculated one from the Materials Project"}, "values": {"net_doping_per_cm3": [1e+18, 1e+19, 1e+20, 1e+21], "seebeck_coefficient_microvolt_per_K": {"300 K": [-613, -415, -224, -74], "600 K": [-702, -504, -307, -122], "900 K": [-741, -542, -344, -147]}, "seebeck_coefficient_with_scattering_by_density_of_states_microvolt_per_K": {"300 K": [-549, -352, -164, -16], "600 K": [-640, -441, -245, -60], "900 K": [-689, -491, -293, -96]}, "seebeck_coefficient_by_axis_microvolt_per_K": {"a": {"300 K": [-614, -417, -226, -77], "600 K": [-705, -506, -310, -125], "900 K": [-744, -545, -347, -151]}, "c": {"300 K": [-608, -410, -219, -63], "600 K": [-689, -491, -294, -104], "900 K": [-726, -528, -330, -131]}}, "conductivity_over_relaxation_time_1e18_per_ohm_m_s": {"300 K": [0.0098, 0.098, 0.94, 6.9], "600 K": [0.0065, 0.065, 0.63, 4.8], "900 K": [0.0042, 0.042, 0.41, 3.3]}, "conductivity_over_relaxation_time_by_axis_1e18_per_ohm_m_s": {"a": {"300 K": [0.012, 0.12, 1.1, 8.4], "600 K": [0.0079, 0.079, 0.77, 5.9], "900 K": [0.0052, 0.052, 0.51, 4.2]}, "c": {"300 K": [0.006, 0.06, 0.57, 3.9], "600 K": [0.0037, 0.037, 0.36, 2.6], "900 K": [0.0023, 0.022, 0.22, 1.7]}}, "fermi_level_above_the_conduction_band_bottom_eV": {"300 K": [-0.12, -0.06, 0.0, 0.11], "600 K": [-0.31, -0.19, -0.07, 0.07], "900 K": [-0.53, -0.35, -0.17, 0.02]}, "conductivity_mass_in_electron_masses": {"300 K": [2.9, 2.9, 3.0, 4.1], "600 K": [4.3, 4.3, 4.5, 5.9], "900 K": [6.7, 6.7, 6.8, 8.4]}, "seebeck_mass_in_electron_masses": {"300 K": [2.5, 2.5, 2.5, 2.6], "600 K": [2.5, 2.5, 2.5, 2.3], "900 K": [2.3, 2.3, 2.2, 2.0]}, "highest_power_factor_over_relaxation_time_1e10_W_per_m_K2_s": {"300 K": 5.5, "600 K": 8.5, "900 K": 8.0}, "doping_at_that_power_factor_per_cm3": {"300 K": 3e+20, "600 K": 4e+20, "900 K": 6e+20}, "seebeck_coefficient_at_that_power_factor_microvolt_per_K": {"300 K": -151, "600 K": -184, "900 K": -197}, "gap_of_these_bands_eV": 4.63}, "ground_state": {"method": "r²SCAN", "program": "dft", "energy_above_hull_meV_per_atom": 95, "magnetic_order": "none"}, "notes_on_the_results": {"notes": ["The bands are r²SCAN's, corrected by a fit to HSE06's own levels at 37 k-points. Near the edges the fit misses a point that is left out of it by about 2 meV, on average.", "The bands have a gap of 4.63 eV, against a gap of 3.30 eV in r²SCAN with spin–orbit coupling.", "Within 0.3 eV of their bottom, the conduction bands have minima at the zone-boundary point k = (0, 0, 1) (one valley). Here k is in the reciprocal axes of the conventional cell. Valleys with a barrier of under 15 meV between them count as one."]}, "run_times": {"this_property": ["r²SCAN+SOC single point with band energies, 3 runs (12 atoms, 75 k-points): from 7 s (bands at 30 k-points) to 11 s (bands at 47 k-points) on 16 vCPUs, summing to 26 s.", "Gaussian-process model of a hybrid's correction to the bands, 3 runs: 1 s each on 4 vCPUs (Intel Xeon), summing to 3 s.", "HSE06+SOC single point with band energies, 2 runs (12 atoms, 3×3×3 k-mesh, light settings): 53 s (bands at 11 k-points) and 77 s (bands at 20 k-points) on 16 vCPUs (AMD EPYC).", "BoltzTraP2, band interpolation and Boltzmann transport (12 atoms, 12 bands, 37 irreducible k-points): 6 s on 4 vCPUs (Intel Xeon).", "BoltzTraP2, band interpolation and search for valleys (12 atoms, 12 bands, 37 irreducible k-points): 3 s on 4 vCPUs (Intel Xeon).", "Together these used 42 vCPU-minutes."]}}